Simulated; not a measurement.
{"formula": "Nb2VFe", "space_group": "P4/mmm", "property": "electric field gradients and quadrupole couplings", "method": {"name": "r²SCAN", "program": "dft", "known_error": "In our tests on 74 crystals, none a known magnet or with a U, 83 quadrupole couplings lay typically 10% from the measured ones, but small ones can be far off, and in four salts with nearly degenerate d orbitals Fe's Mössbauer splittings were mostly 1.6 to 3 times too large."}, "notes": ["The gradients are for atoms at rest. Vzz is the tensor's principal value of largest size. A coupling is the size of eQVzz/h, for the isotope's tabulated quadrupole moment Q (Stone, IAEA, INDC(NDS)-0833, 2021).", "The gradients are those of the magnetic state, whose order, uneven filling of the orbitals or slight distortion can give a site a gradient or an asymmetry that the structure's symmetry forbids. Where it makes a site's atoms differ, the largest is given. An NQR line leaves out the hyperfine field of that order, which would split it.", "The remaining notes are on the crystal's structure and ground state.", "r²SCAN puts the magnetic metals Cr, Fe and Co too low in energy beside many of their compounds, so one that has been made can seem unstable, most of all where that element is among its competing phases.", "r²SCAN can give a metal moments that are too large, or that the real one lacks, and can choose the wrong order."], "caution": "Some of these results are doubtful; see the notes after them.", "values": {"sites": {"Nb": {"Vzz_1e21_V_per_m2": 0.56, "asymmetry": 0.0, "Vzz_axis": "along c", "isotope": "93Nb", "quadrupole_coupling_size_MHz": 4.36, "highest_NQR_line_MHz": 0.726}, "V": {"Vzz_1e21_V_per_m2": 2.6, "asymmetry": 0.0, "isotope": "51V", "quadrupole_coupling_size_MHz": 3.27, "highest_NQR_line_MHz": 0.7}, "Fe": {"Vzz_1e21_V_per_m2": -2.82, "asymmetry": 0.0}}}, "structure": {"cell": {"a": 3.11, "c": 6.249}, "sites": [["Nb", "2g", 0, 0, 0.2544], ["V", "1c", 0.5, 0.5, 0], ["Fe", "1d", 0.5, 0.5, 0.5]], "relaxed_in": "r²SCAN", "starting_structure": "a calculated one from the Alexandria database"}, "ground_state": {"method": "r²SCAN", "program": "dft", "energy_above_hull_meV_per_atom": 81, "magnetic_order": "ferrimagnetic"}, "notes_on_the_results": {"notes": ["By Löwdin's projections, Nb's d orbitals hold 4.45 electrons, and dxy + dx²−y² − (dxz + dyz)/2 − dz² is +0.01, with z along the axis of Vzz. These counts move charge from anions to cations, so they compare only between sites with like neighbours, and to about 0.03 electron. A positive imbalance makes Vzz more positive, but uneven p orbitals, which aren't counted, often outweigh it.", "At V and Fe, a coarser mesh of k-points may change the gradient by up to a quarter, or by 0.04 × 10²¹ V/m² where it is small."]}, "run_times": {"this_property": ["r²SCAN single point with electric field gradients, 2 runs (4 atoms, spin-polarised): 43 s (6,084 k-points) and 89 s (16,224 k-points) on 16 vCPUs.", "r²SCAN single point (4 atoms, 3,468 k-points, spin-polarised): 95 s on 4 vCPUs (AMD EPYC).", "Together these used 42 vCPU-minutes."]}}